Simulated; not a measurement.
{"formula": "TiV3Pd12", "space_group": "P4/mmm", "property": "magnetic ground state among collinear orders", "method": {"name": "r²SCAN", "program": "dft", "known_error": "On metals of V to Ni other than oxides and halides in our tests, it told rightly whether a magnet has a net moment or is an antiferromagnet in 82 of 96, made strong magnets' net moments 14% too large on average, and gave moments to 13 of 22 that have no magnetic order. Its competing phases and elements may have used any of our builds. Put on one zero, their energies agreed within 0.13 meV per atom in nine of ten, but about one magnetic run in fifty ended in another state."}, "notes": ["The moments are spins alone, and a site's is that within a sphere whose radius is about 0.4 of its atom's shortest bond.", "A label such as V1 counts that element's sites, in the structure's order.", "Plain r²SCAN's moments in the antiferromagnetic metals that we tested were about right where the measured ones are large, but 1 to 2 μB too high where those are about 2 μB or less. Plain r²SCAN also gives moments, small or large, to many metals that have no magnetic order."], "caution": "Some of these results are doubtful; see the notes after them.", "values": {"magnetic_order": "antiferromagnetic", "kind_of_order_is_decided_in_this_method": true, "net_moment_μB_per_formula_unit": 0.0, "site_moments_μB": {"V1": [1.96, -1.96], "V2": [1.85, -1.85]}, "list_of_orders": [{"order": "the ground state's order (spins opposed in all of the V1–V2 pairs at 3.83 Å, all of the V1–V1 pairs at 3.89 Å and all of the V2–V2 pairs at 7.82 Å)", "energy_meV_per_magnetic_atom": -38}, {"order": "spins opposed in all of the V1–V2 pairs at 3.83 Å, all of the V1–V1 pairs at 3.89 Å and none of the V2–V2 pairs at 7.82 Å", "energy_meV_per_magnetic_atom": -36}, {"order": "spins opposed in all of the V1–V2 pairs at 3.83 Å, none of the V1–V1 pairs at 3.89 Å and all of the V2–V2 pairs at 7.82 Å", "energy_meV_per_magnetic_atom": -12.6}, {"order": "parallel spins", "energy_meV_per_magnetic_atom": 0}]}, "structure": {"cell": {"a": 3.888, "c": 15.529}, "sites": [["Ti", "1a", 0, 0, 0], ["V", "1b", 0, 0, 0.5], ["V", "2g", 0, 0, 0.2536], ["Pd", "1c", 0.5, 0.5, 0], ["Pd", "1d", 0.5, 0.5, 0.5], ["Pd", "2h", 0.5, 0.5, 0.2496], ["Pd", "4i", 0, 0.5, 0.1243], ["Pd", "4i", 0, 0.5, 0.3748]], "relaxed_in": "r²SCAN", "starting_structure": "a calculated one from the Alexandria database"}, "ground_state": {"method": "r²SCAN", "program": "dft", "energy_above_hull_meV_per_atom": 0}, "notes_on_the_results": {"notes": ["By their coarse meshes of k-points, the list's energies can be several meV off.", "Spins are opposed in all of the V1–V2 pairs at 3.83 Å and in all of the V1–V1 pairs at 3.89 Å.", "This is the lowest state found from 14 collinear starts. The list's distances and energies, per V, are from rougher runs with fewer k-points, on the structure relaxed from parallel spins. With the two compared states relaxed and with the full k-points, this state lies 43 meV per V below parallel spins. The list leaves out further states, from −2.4 up."]}}